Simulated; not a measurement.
{"formula": "LaMgZn10", "space_group": "Pmmm", "property": "electric field gradients and quadrupole couplings", "method": {"name": "r²SCAN", "program": "dft", "known_error": "In our tests on 74 crystals, 83 quadrupole couplings of various elements lay typically 10% from the measured ones, and within 25% four times in five, though small ones can be far off."}, "notes": ["The gradients are for atoms at rest. Vzz is the tensor's principal value of largest size. A coupling is the size of eQVzz/h, for the isotope's tabulated quadrupole moment Q (Stone, IAEA, INDC(NDS)-0833, 2021). A site's number counts its element's sites in the structure's order."], "caution": "Some of these results are doubtful; see the notes after them.", "structure": {"cell": {"a": 4.253, "b": 5.174, "c": 9.249}, "sites": [["La", "1a", 0, 0, 0], ["Mg", "1g", 0, 0.5, 0.5], ["Zn", "1d", 0.5, 0, 0.5], ["Zn", "1f", 0.5, 0.5, 0], ["Zn", "2q", 0, 0, 0.3494], ["Zn", "2r", 0, 0.5, 0.1977], ["Zn", "4v", 0.5, 0.245, 0.2455]], "relaxed_in": "r²SCAN", "starting_structure": "a calculated one from the Alexandria database"}, "values": {"sites": {"La": {"Vzz_1e21_V_per_m2": -2.13, "asymmetry": 0.23, "Vzz_axis": "along a", "isotope": "139La", "quadrupole_coupling_size_MHz": 10.6, "highest_NQR_line_MHz": 2.27}, "Mg": {"Vzz_1e21_V_per_m2": 1.2, "asymmetry": 0.23, "isotope": "25Mg", "quadrupole_coupling_size_MHz": 5.8, "highest_NQR_line_MHz": 1.72}, "Zn1": {"Vzz_1e21_V_per_m2": 6.21, "asymmetry": 0.33, "isotope": "67Zn", "quadrupole_coupling_size_MHz": 18.3, "highest_NQR_line_MHz": 5.39}, "Zn2": {"Vzz_1e21_V_per_m2": -3.51, "asymmetry": 0.01, "isotope": "67Zn", "quadrupole_coupling_size_MHz": 10.4, "highest_NQR_line_MHz": 3.11}, "Zn3": {"Vzz_1e21_V_per_m2": 2.74, "asymmetry": 0.41, "isotope": "67Zn", "quadrupole_coupling_size_MHz": 8.09, "highest_NQR_line_MHz": 2.35}, "Zn4": {"Vzz_1e21_V_per_m2": -3.17, "asymmetry": 0.89, "isotope": "67Zn", "quadrupole_coupling_size_MHz": 9.34, "highest_NQR_line_MHz": 2.52}, "Zn5": {"Vzz_1e21_V_per_m2": 1.2, "asymmetry": 0.56, "isotope": "67Zn", "quadrupole_coupling_size_MHz": 3.55, "highest_NQR_line_MHz": 1.01}}}, "ground_state": {"method": "r²SCAN", "program": "dft", "energy_above_hull_meV_per_atom": 71, "magnetic_order": "none"}, "notes_on_the_results": {"notes": ["At La, a coarser mesh of k-points changes the gradient by 6%.", "At Mg, Zn1, Zn2, Zn3, Zn4 and Zn5, a coarser mesh of k-points may change the gradient by up to a quarter, or by 0.04 × 10²¹ V/m² where it is small.", "Where the asymmetry is near 1, Vzz's sign and axis say little."]}, "run_times": {"this_property": ["r²SCAN single point with electric field gradients (12 atoms, 880 k-points): 18 s on 16 vCPUs (AMD EPYC).", "r²SCAN single point with electric field gradients (12 atoms, 432 k-points): 37 s on 4 vCPUs (AMD EPYC).", "Together these used 7.3 vCPU-minutes."]}}